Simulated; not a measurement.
{"material": "amorphous SiO₂/largely crystalline HfO₂ with an oxide layer of 75% Ac and 25% Eu", "family": "dipole layers between amorphous silica and largely crystalline hafnia", "design": {"dopant": "Eu", "codopant": "Ac", "share": 75}, "added_cations_1e14_per_cm2": {"Ac": 5.44, "Eu": 1.81}, "method": "Learned potentials made this structure. NEP89 quenched the two films, and PET-MAD relaxed them, and then, with every mass set to 25 u, melted the middle of the stack at 5000 K, held it at 3200 K for 4.5 ps, cooled it to 1400 K in 9 ps and then to 100 K, and relaxed it. r²SCAN in VASP at 420 eV (PAW, Γ point, dipole correction) then relaxed it for up to 12 steps, towards 0.12 eV/Å. Atoms tagged 0 stayed where the potentials put them, and those tagged 2 moved as one body. A threshold shift is the vacuum step of a blank, which is the same stack with a layer of HfO₂, less this stack's. The learned potential is poor for open 4f shells, so it melted Y in place of Eu, and only the DFT relaxation tells the two apart. There Eu is trivalent, with its 4f electrons held in the core, so their levels are left out of the gap. Our DFT code has no PAW file of Eu, Gd or Yb with 4f in the core, so VASP calculated these cells. The undoped ones are our DFT code's.", "check_against_measurements": "This method missed its check: for six elements, differences between mean shifts were 0.32 V off, where 0.25 was allowed and predicting no change gives 0.44. That supports a large change's direction, and not its size. The other quantities are unchecked. No measured shift was compared for Ac. No measured shift was compared for Eu.", "limits": "There is no silicon channel, gate metal or fixed charge, and the layer was put at the interface by hand. The potentials have no explicit long-range electrostatics. PET-MAD's energies favour large dipoles more than r²SCAN's do, so it probably exaggerates differences between layers. The slab's free faces can set its gap. The melt's height is fixed by an assumed volume for each oxide, which the added thickness mostly repeats.", "note": "This is one small glass. Its step scatters from glass to glass by 0.6 to 1.2 V, depending on the layer, so only the mean of many is a prediction. A state's shares are of its weight inside VASP's PAW spheres, and another division would give other shares.", "zero_of_the_shifts": "The blank only adds HfO₂ to HfO₂, which should shift nothing, yet its vacuum step lies 0.26 ± 0.05 V from that of the stack with no layer, for an unknown cause. So the zero of these shifts is unsure by about that much, and those from the blank were mostly more negative than the measured ones.", "threshold_shift_of_all_cells_V": {"mean": -0.591, "standard_error": 0.068, "cells": 127, "mean_from_the_stack_with_no_layer": -0.326}, "r2SCAN": {"vacuum_step_hafnia_less_silica_eV": -0.973, "slab_gap_eV": 4.302, "highest_filled_state_shares": {"O": 0.96, "Si": 0.02, "Hf": 0.0, "Ac": 0.02, "Eu": 0.0}, "lowest_empty_state_shares": {"O": 0.26, "Si": 0.03, "Hf": 0.54, "Ac": 0.07, "Eu": 0.09}, "threshold_shift_V": -0.888, "largest_force_left_eV_per_angstrom": 0.109, "dopants": {"Ac": {"effective_coordination_number": 5.66, "oxygen_bond_angstrom": 2.539, "share_of_its_oxygens_on_Si": 0.3, "share_of_its_oxygens_on_Hf": 0.7}, "Eu": {"effective_coordination_number": 5.03, "oxygen_bond_angstrom": 2.283, "share_of_its_oxygens_on_Si": 0.4, "share_of_its_oxygens_on_Hf": 0.5}}, "Si_O_Si_bridges": 44, "oxygens_on_one_Si": 8, "O_O_bonds": 0}, "structure_from_the_learned_potentials": {"cell_angstrom": [10.5, 10.5, 29.0], "elements": "O O O O Si O Si O O O O O Si O O Si Si Si O Si Si O O O Si O Si O O Si O O O Si O O O O O Si Si O O Si O O O O O Si Si O O O O O O Si Si O Si O O O Si Si O O Si O O Si O Hf Hf O O O O O O O O O O O O Hf O O Hf Hf O O O Hf Hf O O Hf O Hf Hf O Hf Hf Hf Hf O O Hf O Hf O O O O O O O O O O Hf O O O O Hf Hf Hf Hf O O O O Hf O Hf O O Hf O O O O Ac O Ac O Ac Ac Eu Ac O O O O O O O Eu Ac O", "tags": "01001111001000010100011011110001001000001110110010001011111100011010110121211222221112211222122211121112112111222212111121112122211212222221211111111111111111111111", "positions_angstrom": [[7.958, 3.794, 7.404], [6.209, 8.75, 9.942], [5.118, 6.359, 5.103], [9.864, 5.05, 5.853], [3.024, 9.37, 9.408], [0.458, 3.248, 9.322], [2.721, 4.473, 11.008], [5.768, 9.902, 12.514], [9.252, 0.925, 7.555], [0.346, 1.408, 5.422], [2.754, 3.496, 12.266], [6.62, 9.999, 7.417], [1.799, 3.466, 8.366], [5.679, 4.941, 7.192], [5.818, 0.955, 5.244], [0.047, 6.162, 11.329], [1.825, 1.175, 6.099], [6.332, 8.719, 11.601], [1.164, 7.209, 6.31], [4.845, 2.131, 5.795], [5.746, 4.946, 5.56], [6.472, 3.916, 9.46], [6.814, 5.188, 11.753], [1.703, 10.051, 6.105], [10.084, 3.25, 10.641], [5.23, 7.5, 11.996], [8.823, 7.584, 13.304], [5.446, 6.225, 9.622], [5.318, 7.782, 7.433], [0.31, 5.913, 6.884], [3.46, 8.271, 5.758], [0.342, 2.212, 11.664], [8.858, 8.914, 8.584], [5.643, 9.071, 8.366], [3.402, 7.924, 10.145], [2.117, 8.838, 8.184], [7.311, 4.863, 5.095], [4.976, 3.59, 5.043], [1.847, 2.175, 7.387], [2.095, 8.552, 6.585], [9.097, 7.366, 9.088], [1.522, 5.585, 11.077], [7.626, 0.523, 9.802], [9.296, 1.217, 5.925], [9.778, 4.7, 11.39], [2.93, 3.839, 9.502], [4.357, 10.012, 8.684], [9.771, 6.56, 7.91], [7.911, 6.379, 9.594], [6.4, 3.652, 7.876], [5.002, 7.804, 5.833], [8.697, 2.614, 5.349], [10.199, 7.316, 10.277], [8.28, 0.032, 5.376], [10.186, 0.203, 9.991], [0.668, 10.328, 12.669], [3.889, 5.549, 11.412], [8.945, 0.031, 8.912], [7.714, 1.494, 11.141], [10.214, 6.916, 12.725], [6.719, 10.214, 5.78], [3.318, 1.574, 5.522], [5.481, 2.404, 7.305], [8.593, 2.719, 10.481], [10.345, 0.612, 11.562], [8.514, 4.124, 5.907], [2.534, 10.37, 10.521], [6.064, 8.851, 5.155], [6.743, 5.376, 10.164], [7.8, 8.194, 12.164], [1.253, 4.799, 7.617], [4.465, 6.881, 10.662], [6.225, 2.427, 22.133], [8.758, 9.429, 19.868], [7.689, 2.425, 23.526], [7.701, 0.655, 15.776], [10.065, 4.236, 20.259], [0.971, 5.928, 22.136], [0.972, 9.432, 22.133], [0.974, 2.431, 22.143], [8.947, 9.441, 21.935], [3.736, 7.681, 23.892], [10.131, 0.707, 20.368], [7.751, 0.7, 19.44], [4.489, 4.066, 20.23], [6.542, 4.173, 23.955], [3.699, 9.442, 21.937], [0.795, 0.798, 18.697], [2.205, 3.626, 16.085], [3.734, 4.179, 23.903], [5.112, 7.676, 22.426], [7.694, 5.924, 23.525], [4.741, 7.239, 15.389], [1.297, 7.68, 23.945], [8.95, 2.428, 21.944], [5.106, 0.678, 22.425], [8.949, 6.909, 16.127], [2.87, 9.166, 14.567], [7.233, 7.726, 16.546], [10.356, 0.681, 22.428], [4.939, 0.71, 20.201], [6.066, 5.978, 16.447], [2.987, 1.776, 16.139], [6.547, 7.676, 23.951], [3.897, 5.911, 19.657], [2.644, 7.668, 15.704], [7.694, 9.429, 23.522], [4.176, 9.491, 19.241], [10.209, 9.464, 18.364], [2.729, 8.345, 17.835], [2.444, 5.928, 23.522], [6.221, 9.427, 22.136], [2.442, 2.429, 23.53], [8.982, 4.18, 23.899], [1.738, 2.607, 19.192], [1.29, 0.678, 23.954], [4.645, 1.057, 15.271], [4.933, 5.712, 17.986], [4.653, 7.716, 20.161], [7.634, 4.157, 19.478], [8.981, 0.677, 23.9], [2.0, 5.996, 19.023], [2.546, 0.172, 19.428], [8.623, 5.932, 19.867], [6.539, 0.678, 23.951], [5.303, 9.924, 17.688], [3.732, 0.681, 23.899], [1.293, 4.182, 23.957], [10.359, 7.681, 22.423], [3.599, 2.234, 19.806], [0.854, 7.684, 18.481], [10.358, 4.177, 22.431], [10.288, 7.698, 20.289], [8.949, 5.93, 21.939], [8.986, 7.682, 23.892], [3.701, 5.926, 21.939], [2.443, 9.432, 23.52], [3.699, 2.433, 21.944], [5.106, 4.174, 22.43], [9.702, 6.325, 18.143], [6.223, 5.924, 22.14], [8.776, 2.556, 19.896], [7.72, 7.733, 19.728], [4.133, 2.255, 17.853], [8.225, 6.335, 14.18], [9.763, 2.251, 18.174], [3.185, 0.367, 12.738], [2.475, 6.036, 14.458], [6.05, 9.583, 15.109], [1.355, 0.75, 16.755], [0.648, 4.221, 17.843], [6.421, 1.551, 17.576], [4.433, 5.858, 13.616], [10.053, 0.592, 14.884], [2.005, 1.71, 14.318], [9.865, 3.067, 14.469], [6.607, 2.108, 12.086], [8.793, 0.702, 12.166], [9.115, 8.606, 14.538], [0.63, 7.374, 16.401], [5.695, 4.698, 14.892], [1.372, 3.77, 14.045], [7.655, 3.849, 13.552], [7.962, 5.203, 16.482]]}, "structure_after_r2SCAN": {"cell_angstrom": [10.5, 10.5, 29.0], "elements": "O O O O Si O Si O O O O O Si O O Si Si Si O Si Si O O O Si O Si O O Si O O O Si O O O O O Si Si O O Si O O O O O Si Si O O O O O O Si Si O Si O O O Si Si O O Si O O Si O Hf Hf O O O O O O O O O O O O Hf O O Hf Hf O O O Hf Hf O O Hf O Hf Hf O Hf Hf Hf Hf O O Hf O Hf O O O O O O O O O O Hf O O O O Hf Hf Hf Hf O O O O Hf O Hf O O Hf O O O O Ac O Ac O Ac Ac Eu Ac O O O O O O O Eu Ac O", "tags": "01001111001000010100011011110001001000001110110010001011111100011010110121211222221112211222122211121112112111222212111121112122211212222221211111111111111111111111", "positions_angstrom": [[7.958, 3.794, 7.404], [6.276, 8.747, 9.882], [5.118, 6.359, 5.103], [9.864, 5.05, 5.853], [3.007, 9.414, 9.392], [0.5, 3.259, 9.354], [2.834, 4.486, 10.849], [5.899, 9.867, 12.432], [9.252, 0.925, 7.555], [0.346, 1.408, 5.422], [2.972, 3.547, 12.123], [6.62, 9.999, 7.417], [1.799, 3.466, 8.366], [5.679, 4.941, 7.192], [5.818, 0.955, 5.244], [0.182, 6.161, 11.283], [1.825, 1.175, 6.099], [6.45, 8.684, 11.536], [1.164, 7.209, 6.31], [4.845, 2.131, 5.795], [5.746, 4.946, 5.56], [6.474, 3.901, 9.456], [6.701, 5.123, 11.767], [1.703, 10.051, 6.105], [10.142, 3.242, 10.686], [5.35, 7.471, 11.926], [8.944, 7.528, 13.167], [5.548, 6.273, 9.54], [5.318, 7.782, 7.433], [0.31, 5.913, 6.884], [3.46, 8.271, 5.758], [0.412, 2.18, 11.677], [8.858, 8.914, 8.584], [5.643, 9.071, 8.366], [3.478, 8.02, 10.155], [2.117, 8.838, 8.184], [7.311, 4.863, 5.095], [4.976, 3.59, 5.043], [1.847, 2.175, 7.387], [2.095, 8.552, 6.585], [9.114, 7.36, 9.104], [1.594, 5.549, 10.838], [7.656, 0.561, 9.766], [9.296, 1.217, 5.925], [9.935, 4.683, 11.495], [3.026, 3.803, 9.373], [4.357, 10.012, 8.684], [9.771, 6.56, 7.91], [7.998, 6.312, 9.672], [6.4, 3.652, 7.876], [5.002, 7.804, 5.833], [8.697, 2.614, 5.349], [10.266, 7.306, 10.236], [8.28, 0.032, 5.376], [10.22, 0.216, 9.939], [0.684, 10.203, 12.598], [3.933, 5.608, 11.198], [8.96, 0.03, 8.903], [7.738, 1.492, 11.127], [10.408, 6.968, 12.658], [6.719, 10.214, 5.78], [3.318, 1.574, 5.522], [5.481, 2.404, 7.305], [8.635, 2.766, 10.548], [10.416, 0.564, 11.521], [8.514, 4.124, 5.907], [2.448, 10.455, 10.421], [6.064, 8.851, 5.155], [6.755, 5.351, 10.182], [7.946, 8.161, 12.018], [1.253, 4.799, 7.617], [4.563, 6.949, 10.574], [6.057, 2.114, 21.76], [8.67, 9.094, 19.487], [7.522, 2.111, 23.153], [7.616, 0.486, 15.504], [9.911, 3.911, 19.915], [0.804, 5.614, 21.763], [0.804, 9.118, 21.76], [0.807, 2.117, 21.77], [8.78, 9.127, 21.562], [3.568, 7.368, 23.519], [10.032, 0.394, 20.014], [7.663, 0.356, 19.137], [4.334, 3.76, 19.925], [6.374, 3.859, 23.582], [3.531, 9.128, 21.563], [0.717, 0.486, 18.358], [2.278, 3.495, 15.882], [3.566, 3.866, 23.53], [4.944, 7.362, 22.053], [7.527, 5.611, 23.152], [4.761, 6.873, 15.251], [1.129, 7.366, 23.572], [8.782, 2.115, 21.57], [4.938, 0.364, 22.052], [8.962, 6.711, 15.895], [3.082, 8.881, 14.397], [7.225, 7.441, 16.361], [10.188, 0.367, 22.055], [4.795, 0.424, 19.897], [6.097, 5.695, 16.289], [2.96, 1.615, 15.91], [6.38, 7.362, 23.578], [3.767, 5.594, 19.346], [2.699, 7.358, 15.456], [7.527, 9.115, 23.149], [4.08, 9.186, 18.948], [10.132, 9.141, 17.994], [2.695, 8.038, 17.594], [2.276, 5.614, 23.149], [6.054, 9.113, 21.763], [2.275, 2.115, 23.157], [8.814, 3.866, 23.526], [1.586, 2.302, 18.815], [1.122, 0.364, 23.581], [4.612, 0.865, 15.119], [4.962, 5.418, 17.804], [4.526, 7.397, 19.868], [7.551, 3.789, 19.034], [8.814, 0.363, 23.527], [1.903, 5.656, 18.659], [2.451, -0.11, 19.104], [8.516, 5.564, 19.501], [6.371, 0.364, 23.578], [5.22, 9.626, 17.441], [3.564, 0.367, 23.526], [1.126, 3.868, 23.584], [10.192, 7.367, 22.05], [3.426, 1.922, 19.477], [0.817, 7.348, 18.183], [10.19, 3.863, 22.058], [10.21, 7.424, 19.956], [8.781, 5.617, 21.566], [8.818, 7.368, 23.519], [3.534, 5.612, 21.566], [2.275, 9.118, 23.147], [3.531, 2.119, 21.571], [4.939, 3.86, 22.057], [9.643, 6.051, 17.857], [6.055, 5.61, 21.767], [8.69, 2.188, 19.527], [7.657, 7.38, 19.38], [4.068, 2.042, 17.61], [8.341, 6.207, 13.917], [9.628, 1.846, 17.791], [3.31, 0.214, 12.649], [2.518, 5.834, 14.161], [5.942, 9.272, 14.999], [1.349, 0.534, 16.462], [0.42, 3.89, 17.354], [6.338, 1.39, 17.268], [4.563, 5.49, 13.382], [9.959, 0.454, 14.792], [2.083, 1.607, 14.084], [9.941, 3.021, 14.611], [6.604, 2.079, 12.034], [8.854, 0.707, 12.116], [9.135, 8.468, 14.475], [0.663, 7.0, 16.127], [5.743, 4.353, 14.818], [1.409, 3.681, 13.822], [7.777, 3.717, 13.567], [8.033, 4.955, 16.137]]}, "run_times": ["melt and quench of 2 cells with the learned potential PET-MAD, 64 runs (164 atoms): 3,180 to 7,196 s each on 4 vCPUs (AMD EPYC).", "r²SCAN relaxation in VASP, 128 runs (164 atoms): 1,221 to 12,076 s each on 16 vCPUs (AMD EPYC, Intel Xeon).", "HSE06 single point in VASP, 4 runs (164 atoms): 1,514 to 2,201 s each on 16 vCPUs (AMD EPYC)."]}